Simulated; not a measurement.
{"formula": "C4H6AgN3", "space_group": "I-42d", "property": "point defect", "of": {"defect": "H vacancy", "site": ["H", "16e", 0.0597, 0.619, 0.6281]}, "method": {"name": "DD-RSH-CAM supercell at one k-point, with the atoms held where r²SCAN+rVV10 left them after a search in PBEsol, and corrected for its size", "program": "VASP 6.6.1, with our DFT code for the band gap and the permittivities, and pydefect 0.10.1 for the correction"}, "notes": ["The remaining notes are on the crystal's structure and ground state.", "The gap in r²SCAN+rVV10 is typically 20 to 30% too narrow, by our tests."], "caution": "Some of these results are doubtful; see the notes after them.", "values": {"host_band_gap_eV": 6.44, "stable_charges": [1, 0, -1], "transition_levels": [{"charges": "+1/0", "above_valence_band_eV": 1.23, "below_conduction_band_eV": 5.21}, {"charges": "0/-1", "above_valence_band_eV": 4.48, "below_conduction_band_eV": 1.97}]}, "structure": {"cell": {"a": 14.864, "c": 4.901}, "sites": [["Ag", "8d", 0.1836, 0.25, 0.125], ["C", "16e", 0.0027, 0.639, 0.5018], ["C", "16e", 0.0325, 0.7025, 0.2869], ["N", "8d", 0.0233, 0.25, 0.125], ["N", "16e", 0.1183, 0.7194, 0.2301], ["H", "16e", 0.0483, 0.17, 0.6186], ["H", "16e", 0.0278, 0.0789, 0.8372], ["H", "16e", 0.0597, 0.619, 0.6281]], "relaxed_in": "r²SCAN+rVV10", "starting_structure": "a measured one from the Crystallography Open Database"}, "ground_state": {"method": "r²SCAN+rVV10", "program": "our DFT code", "energy_above_hull_meV_per_atom": 179, "magnetic_order": "none"}, "notes_on_the_results": {"notes": ["Charges from +3 to −1 were calculated, in a supercell of 112 atoms whose images lie 9.8 Å apart. There, at one mean-value k-point, away from Γ, VASP relaxed ten defect structures with PBEsol, and then, with r²SCAN+rVV10, the best at each charge that the defect held. A relaxation stops, often at its first step in the second functional, once it is predicted to gain under 4 meV more in the first or 8 meV in the second, and that gain is counted. One that runs out of steps may have up to 50 meV left. The size correction (after Kumagai and Oba) uses a static permittivity of 3.3 to 4.2 by axis. Of three sites it is on the one that is lowest at a charge of +1, by 0.01 and 0.04 eV in PBEsol. Its other charges were started only there, and on another site its levels may differ.", "VASP then ran DD-RSH-CAM on three of the defect's structures and on the perfect cell, with the atoms held. Those are the states that were stable in r²SCAN or might become so, and the hybrid hasn't tested any other charge. The valence-band top is the perfect cell's highest level, moved by r²SCAN's step from its k-point to the true top, and the gap of 6.4 eV is DD-RSH-CAM's by our DFT code. DD-RSH-CAM's share of exact exchange falls from 100% at short range to 33% at long range, which is the inverse of the crystal's electronic permittivity, and is half way between at 0.4 Å.", "As the Fermi level rises through the gap, the defect's charge goes from +1 to 0, then −1. (+1/0) lies 1.23 eV above the valence-band top and 5.21 eV below the conduction-band bottom. (0/−1) lies 4.48 eV above the valence-band top and 1.97 eV below the conduction-band bottom.", "Counting from the valence-band top, the study from r²SCAN+rVV10's energies, in HSE06's gap of 4.3 eV, has (+1/0) at 0.09 eV; (0/−1) at 2.75 eV. That puts (+1/0) 4.18 eV and (0/−1) 1.53 eV below HSE06's conduction-band bottom.", "At a charge of +1, one H atom nearby moves 1.9 Å, into the empty site (so that the vacancy is then on that atom's site), and then has 1 C at 1.08 Å. At a charge of 0, with one unpaired electron and 63% of the atoms' spin on one C and one N, one H atom nearby moves 1.6 Å, into the empty site (so that the vacancy is then on that atom's site), and then has 1 C at 1.08 Å, while one other H atom moves 0.9 Å. At a charge of −1, one H atom nearby moves 1.5 Å, into the empty site (so that the vacancy is then on that atom's site), and then has 1 C at 1.08 Å, while one other H atom moves 1.0 Å.", "At a charge of +1, DD-RSH-CAM leaves a force of 1.9 eV/Å, net of any in the perfect cell, on an atom, so that state might gain up to some tenths of an eV by relaxing.", "At a charge of +1, 0 and −1 the vacancy has moved from the site that is named to a neighbouring one, which may be of another kind. Only the nearest neighbours are listed, so longer bonds may be left out.", "The remaining notes are on the crystal's structure and ground state.", "Its volume ends 7% smaller than in the measured structure from which it began.", "Learned potentials relaxed some other structures of this formula and put them higher, and DFT didn't calculate them, so one may still be lower."], "on_the_method": {"known_error": "This sort of defect wasn't checked systematically, but donors' levels deeper than 0.1 eV were 0.4 eV from measured ones on average, and anion vacancies' 0.2 eV."}}, "run_times": {"this_property": ["Our DFT code, r²SCAN DFPT permittivity and Born charges with their ground state (56 atoms, 24 k-points, further k-points of its own for the field's response): 17 s on 16 vCPUs (AMD EPYC).", "Our DFT code, RPA@r²SCAN dielectric matrix at one q-point with its ground state (56 atoms, 3 k-points, 2,258 empty bands, 100 eV screening cutoff): 2.9 min on 16 vCPUs (AMD EPYC).", "Our DFT code, DD-RSH-CAM single point (56 atoms, 24 k-points): 4.8 min on 16 vCPUs (AMD EPYC).", "Our DFT code, r²SCAN single point (56 atoms, 24 k-points): 21 s on 4 vCPUs (AMD EPYC).", "Our DFT code, r²SCAN single point (56 atoms, 81 k-points): 20 s on 16 vCPUs (AMD EPYC).", "Our DFT code, r²SCAN single point with band energies, 2 runs (56 atoms, 24 k-points): 15 s (bands at 9 k-points) and 26 s (bands at 22 k-points) on 16 vCPUs (AMD EPYC).", "Our DFT code, HSE06 single point (56 atoms, 24 k-points): 3.0 min on 16 vCPUs (AMD EPYC).", "Our DFT code, r²SCAN single point with band energies (56 atoms, 40 k-points, bands at 4 k-points): 13 s on 16 vCPUs (AMD EPYC).", "Our DFT code, r²SCAN DFPT Γ-point phonons, permittivity and Born charges with their ground state (56 atoms, 24 k-points, further k-points of its own for the field's response): 2.2 min on 16 vCPUs (AMD EPYC).", "pydefect, finite-size charge corrections, 14 runs: 2 to 3 s each on 4 vCPUs, summing to 33 s.", "Its runs, timed or not, include those on the perfect crystal, and the semilocal search for the defect's structures."]}}